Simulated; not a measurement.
{"formula": "Rb3TiF6", "space_group": "P-1", "property": "electric field gradients and quadrupole couplings", "method": {"name": "r²SCAN+U (U = 1.4 eV on Ti)", "program": "dft", "known_error": "In our tests on 74 crystals, none a known magnet or with a U, 83 quadrupole couplings lay typically 10% from the measured ones, but small ones can be far off, and in four salts with nearly degenerate d orbitals Fe's Mössbauer splittings were mostly 1.6 to 3 times too large."}, "notes": ["The gradients are for atoms at rest. Vzz is the tensor's principal value of largest size. A coupling is the size of eQVzz/h, for the isotope's tabulated quadrupole moment Q (Stone, IAEA, INDC(NDS)-0833, 2021). A site's number counts its element's sites in the structure's order.", "The gradients are those of the magnetic state, whose order, uneven filling of the orbitals or slight distortion can give a site a gradient or an asymmetry that the structure's symmetry forbids. Where it makes a site's atoms differ, the largest is given. An NQR line leaves out the hyperfine field of that order, which would split it.", "The remaining notes are on the crystal's structure and ground state.", "In our tests on five chlorides and bromides, the gap in r²SCAN with a U was up to 1.5 eV too narrow. We have tested no fluoride, whose gap may be several eV too narrow.", "r²SCAN+U can choose the wrong magnetic order, or give one to a crystal that really has none.", "A U can give moments to a compound with one d electron that really has none, as it does the metal SrVO₃, and VO₂, whose ions really pair.", "With a U, an order of the d orbitals can distort a crystal far more than it really does."], "caution": "Some of these results are doubtful; see the notes after them.", "values": {"sites": {"Rb1": {"Vzz_1e21_V_per_m2": 3.15, "asymmetry": 0.94, "isotope": "87Rb", "quadrupole_coupling_size_MHz": 10.2, "highest_NQR_line_MHz": 5.78}, "Rb2": {"Vzz_1e21_V_per_m2": -2.93, "asymmetry": 0.56, "isotope": "87Rb", "quadrupole_coupling_size_MHz": 9.46, "highest_NQR_line_MHz": 4.97}, "Ti": {"Vzz_1e21_V_per_m2": 8.31, "asymmetry": 0.32, "Vzz_axis": "at 34° to its shortest bond (to F)", "isotope": "49Ti", "quadrupole_coupling_size_MHz": 49.7, "highest_NQR_line_MHz": 10.5}, "F1": {"Vzz_1e21_V_per_m2": 3.37, "asymmetry": 0.02}, "F2": {"Vzz_1e21_V_per_m2": 3.55, "asymmetry": 0.57}, "F3": {"Vzz_1e21_V_per_m2": 3.77, "asymmetry": 0.27}}}, "structure": {"cell": {"a": 6.154, "b": 6.293, "c": 6.532, "alpha": 61.9, "beta": 62.64, "gamma": 62.51}, "sites": [["Rb", "1a", 0, 0, 0], ["Rb", "2i", 0.257, 0.2365, 0.267], ["Ti", "1h", 0.5, 0.5, 0.5], ["F", "2i", 0.2103, 0.368, 0.6537], ["F", "2i", 0.2844, 0.7712, 0.6585], ["F", "2i", 0.3857, 0.7376, 0.2068]], "relaxed_in": "r²SCAN+U (U = 1.4 eV on Ti)", "starting_structure": "a calculated one from the Alexandria database"}, "ground_state": {"method": "r²SCAN+U", "program": "dft", "energy_above_hull_meV_per_atom": 0, "magnetic_order": "ferromagnetic", "kind_of_order_is_decided_in_this_method": false}, "notes_on_the_results": {"notes": ["Where the asymmetry is near 1, Vzz's sign and axis say little.", "The remaining notes are on the crystal's structure and ground state.", "The crystal's relaxation began in space group C2/m with 10 atoms in the primitive cell, and didn't keep that symmetry.", "The magnetic order is undecided, since the lowest states are too close to rank with confidence.", "The electrons with a U may settle in several states, and this is the lowest that a search found in this cell."]}, "run_times": {"this_property": ["r²SCAN+U single point with electric field gradients (10 atoms, 6×6×6 k-mesh, spin-polarised): 29 s on 16 vCPUs (Intel Xeon)."]}}